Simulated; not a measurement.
{"formula": "Ba6SrIr", "space_group": "C2/c", "property": "Bader charges", "method": {"name": "r²SCAN, with Bader's analysis of the density", "program": "our DFT code", "known_error": "In our tests on over 100 crystals, our DFT code's and VASP's mean charges of an element differed by 0.01 e in the median, and by about 0.3 e at most, in perchlorates, where our DFT code's match a calculation with all the electrons."}, "notes": ["A Bader charge is not an oxidation state: in a salt it's usually smaller, and in an alloy it also counts how the atoms share the space.", "Our own script averages the atoms' charges, and gives any maximum of the density on a bond between two like atoms of a non-metal or metalloid to those atoms.", "The values leave out spin–orbit coupling.", "The remaining notes are on the crystal's structure and ground state.", "r²SCAN can give a metal moments that are too large, or that the real one lacks, and can choose the wrong order."], "caution": "Some of these results are doubtful; see the notes after them.", "structure": {"cell": {"a": 15.558, "b": 7.872, "c": 15.459, "beta": 101.79}, "sites": [["Ba", "8f", 0.0807, 0.0967, 0.8956], ["Ba", "8f", 0.1474, 0.4371, 0.534], ["Ba", "8f", 0.2162, 0.0891, 0.1684], ["Sr", "4e", 0, 0.4076, 0.25], ["Ir", "4c", 0.25, 0.25, 0]], "relaxed_in": "r²SCAN", "starting_structure": "a calculated one from the Alexandria database"}, "values": {"mean_charges_e": null}, "ground_state": {"method": "r²SCAN", "program": "our DFT code", "energy_above_hull_meV_per_atom": 0, "magnetic_order": "ferromagnetic", "kind_of_order_is_decided_in_this_method": false}, "notes_on_the_results": {"notes": ["A run for this analysis departs from the ground state's: a moment differs by 0.85 μB. So one of the two isn't converged, or they are in different states. For that reason its figures, which follow, don't count as the crystal's values.", "Bader charges, in e, as each element's mean: Ba +0.55, Sr −1.00 and Ir −2.31.", "The atoms' regions have mean volumes, in Å³, of: Ba 53.3, Sr 95.2 and Ir 48.4.", "The remaining notes are on the crystal's structure and ground state.", "The magnetic order is undecided, since a rougher run with opposed spins, which are slight within the atomic spheres, ended near or below parallel spins and wasn't followed up."]}, "run_times": {"this_property": ["Our DFT code, r²SCAN single point with Bader charges, 2 runs (16 atoms, 120 k-points, spin-polarised): 9.0 to 9.7 min each on 16 vCPUs (AMD EPYC)."]}}